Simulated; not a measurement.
{"formula": "PdAs2O6", "space_group": "Pmna", "property": "electronic permittivity and Born charges", "method": {"name": "HSE06 perturbation theory, with the ions held, on the structure from r²SCAN", "program": "dft", "known_error": "In our tests of HSE06 on 19 crystals without moments, the electronic permittivity was typically 2% from the measured one, and at worst 35% too low."}, "notes": ["The indices and the reflectance, at normal incidence, hold well below the gap and above the vibrations, and the polarisability is by Clausius and Mossotti's relation. A single permittivity is a mean over directions, and the single index and the reflectance follow from the mean electronic permittivity. The principal indices are listed lowest first, and the birefringence is their spread.", "Tensors have x along a and y in the plane of a and b, and a Born tensor is that of the atom at its site's listed position, with a row for each direction of the field. An element's sites are numbered in the structure's order.", "The structure's stability wasn't tested in HSE06.", "The remaining notes are on the crystal's structure and ground state.", "In our tests on compounds of Rh, Ir, Pd, Pt or Au with oxygen or a halogen, the gap in r²SCAN was typically 30 to 50% narrower than HSE06's, which may itself be too wide."], "structure": {"cell": {"a": 13.093, "b": 4.559, "c": 4.506}, "sites": [["Pd", "2a", 0, 0, 0], ["As", "4f", 0.1685, 0.5, 0], ["O", "4g", 0.25, 0.3227, 0.25], ["O", "8i", 0.108, 0.2452, 0.8042]], "relaxed_in": "r²SCAN", "starting_structure": "a guess, made by putting other elements into another crystal's structure, and relaxing or resizing it with learned potentials"}, "values": {"electronic_permittivity": 3.23, "refractive_index": 1.8, "principal_refractive_indices": [1.66, 1.821, 1.906], "birefringence": 0.247, "reflectance_below_the_gap": 0.081, "electronic_polarisability_Å3_per_formula_unit": 13.7, "electronic_permittivity_tensor": [[3.63, 0, 0], [0, 3.32, 0], [0, 0, 2.75]], "born_charges_e": [{"site": "Pd", "mean": 1.75, "tensor": [[2.6, 0, 0], [0, 1.94, -1.2], [0, -0.53, 0.7]]}, {"site": "As", "mean": 3.86, "tensor": [[4.51, 0, 0], [0, 3.5, 1.01], [0, -0.91, 3.55]]}, {"site": "O1", "mean": -1.87, "tensor": [[-2.33, 0, -1.19], [0, -1.09, 0], [-1.2, 0, -2.2]]}, {"site": "O2", "mean": -1.43, "tensor": [[-1.74, -0.9, 0.04], [-0.81, -1.69, -0.15], [0.19, 0.14, -0.85]]}]}, "ground_state": {"method": "r²SCAN", "program": "dft", "energy_above_hull_meV_per_atom": 62, "magnetic_order": "none"}, "notes_on_the_results": {"notes": ["The remaining notes are on the crystal's structure and ground state.", "The crystal lies 62 meV per atom above another structure of this formula, one from the Materials Project in space group P-31m."]}, "run_times": {"this_property": ["HSE06 single point (18 atoms, 18 k-points): 15 s on 16 vCPUs (Intel Xeon).", "HSE06 DFPT permittivity and Born charges with their ground state (18 atoms, 18 k-points, further k-points of its own for the field's response): 74 s on 16 vCPUs (Intel Xeon).", "Together these used 24 vCPU-minutes."]}}